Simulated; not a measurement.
{"formula": "Mg2SnSiN4", "space_group": "I-42m", "property": "Seebeck coefficient against doping and temperature", "of": {"carriers": "electrons"}, "method": {"name": "Boltzmann equation at a constant relaxation time, on HSE06's bands with spin–orbit coupling, as our own script fitted them to its levels and r²SCAN's", "program": "The DFT code and BoltzTraP2 26.3.1", "known_error": "In our only tests with gaps over 1 eV in r²SCAN, on three oxides and TiCoSb, whose gaps reach 2.2 eV, it fell short of all 14 measured coefficients, typically by a third."}, "notes": ["BoltzTraP2 interpolated the bands from 114 k-points that symmetry leaves distinct, and misses further points near the edges by about 1 meV.", "Each mass is that of one parabolic band with as many electrons and the same conductivity or Seebeck coefficient.", "The values without an axis are for grains of all orientations side by side.", "While one sign of carrier conducts, the coefficient depends on how the relaxation time changes with energy, and not on its length. The second set of values has scattering in proportion to the density of states, which in doped crystals missed measurements by more, nearly always falling short, and sometimes had the wrong sign.", "The highest power factor is sought among the dopings of 10¹⁷ to 10²¹ per cm³ that give the coefficient the carriers' own sign, and leave the Fermi level within 0.5 eV of the gap.", "Doping only moves the Fermi level in the static crystal's bands, which is crude at 10²¹ per cm³. Phonon drag and polarons are left out, and whether the crystal can be so doped or so heated isn't calculated.", "The remaining notes are on the crystal's structure and ground state.", "The gap in r²SCAN is typically 20 to 30% too narrow, by our tests."], "caution": "Some of these results are doubtful; see the notes after them.", "values": {"net_doping_per_cm3": [1e+18, 1e+19, 1e+20, 1e+21], "seebeck_coefficient_microvolt_per_K": {"300 K": [-323, -144, -39, null], "600 K": [-414, -223, -76, null], "900 K": [-468, -274, -109, null]}, "seebeck_coefficient_with_scattering_by_density_of_states_microvolt_per_K": {"300 K": [-273, -105, -20, null], "600 K": [-362, -175, -42, null], "900 K": [-414, -221, -64, null]}, "seebeck_coefficient_by_axis_microvolt_per_K": {"a": {"300 K": [-323, -144, -39, null], "600 K": [-414, -223, -76, null], "900 K": [-468, -274, -109, null]}, "c": {"300 K": [-323, -143, -39, null], "600 K": [-413, -222, -75, null], "900 K": [-467, -273, -108, null]}}, "conductivity_over_relaxation_time_1e18_per_ohm_m_s": {"300 K": [0.1, 1.0, 8.9, null], "600 K": [0.099, 0.98, 8.8, null], "900 K": [0.095, 0.94, 8.5, null]}, "conductivity_over_relaxation_time_by_axis_1e18_per_ohm_m_s": {"a": {"300 K": [0.11, 1.1, 9.6, null], "600 K": [0.11, 1.0, 9.4, null], "900 K": [0.1, 1.0, 9.2, null]}, "c": {"300 K": [0.089, 0.87, 7.6, null], "600 K": [0.085, 0.84, 7.4, null], "900 K": [0.081, 0.8, 7.2, null]}}, "fermi_level_above_the_conduction_band_bottom_eV": {"300 K": [-0.03, 0.05, 0.27, null], "600 K": [-0.12, 0.02, 0.26, null], "900 K": [-0.23, -0.04, 0.24, null]}, "conductivity_mass_in_electron_masses": {"300 K": [0.27, 0.28, 0.32, null], "600 K": [0.28, 0.29, 0.32, null], "900 K": [0.3, 0.3, 0.33, null]}, "seebeck_mass_in_electron_masses": {"300 K": [0.26, 0.27, 0.28, null], "600 K": [0.27, 0.27, 0.28, null], "900 K": [0.27, 0.28, 0.29, null]}, "highest_power_factor_over_relaxation_time_1e10_W_per_m_K2_s": {"300 K": 2.1, "600 K": 5.8, "900 K": 10}, "doping_at_that_power_factor_per_cm3": {"300 K": 1e+19, "600 K": 3e+19, "900 K": 6e+19}, "seebeck_coefficient_at_that_power_factor_microvolt_per_K": {"300 K": -129, "600 K": -134, "900 K": -136}, "gap_of_these_bands_eV": 2.67}, "structure": {"cell": {"a": 4.511, "c": 9.482}, "sites": [["Mg", "4d", 0, 0.5, 0.25], ["Sn", "2a", 0, 0, 0], ["Si", "2b", 0, 0, 0.5], ["N", "8i", 0.2196, 0.2196, 0.3866]], "relaxed_in": "r²SCAN", "starting_structure": "a calculated one from the Alexandria database"}, "ground_state": {"method": "r²SCAN", "program": "dft", "energy_above_hull_meV_per_atom": 74, "magnetic_order": "none"}, "notes_on_the_results": {"notes": ["The bands are r²SCAN's, corrected by a fit to HSE06's own levels at 55 k-points. Near the edges the fit misses a point that is left out of it by about 1 meV, on average.", "The bands have a gap of 2.67 eV, against a gap of 1.82 eV in r²SCAN with spin–orbit coupling.", "Within 0.3 eV of their bottom, the conduction bands have minima at Γ (one valley).", "A null Seebeck coefficient at one doping is where the Fermi level would lie over 0.5 eV beyond the gap, which wasn't calculated."]}, "run_times": {"this_property": ["r²SCAN+SOC single point with band energies, 2 runs (8 atoms, 5×5×5 k-mesh): 7 s (bands at 48 k-points) and 11 s (bands at 82 k-points) on 16 vCPUs (Intel Xeon).", "r²SCAN+SOC single point with band energies, 3 runs (8 atoms, 5×5×5 k-mesh): from 9 s (bands at 12 k-points) to 11 s (bands at 7 k-points) on 4 vCPUs (Intel Xeon), summing to 31 s.", "Gaussian-process model of a hybrid's correction to the bands, 3 runs: 1 to 2 s each on 4 vCPUs, summing to 4 s.", "HSE06+SOC single point with band energies, 2 runs (8 atoms, 75 k-points, light settings): 41 s (bands at 19 k-points) and 49 s (bands at 24 k-points) on 16 vCPUs (Intel Xeon).", "BoltzTraP2, band interpolation and Boltzmann transport (8 atoms, 10 bands, 114 irreducible k-points): 10 s on 4 vCPUs (AMD EPYC).", "BoltzTraP2, band interpolation and search for valleys (8 atoms, 10 bands, 114 irreducible k-points): 4 s on 4 vCPUs (AMD EPYC).", "Together these used 32 vCPU-minutes."]}}